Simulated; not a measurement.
{"property": "capture of carriers at a defect's level", "host": "silicon", "formula": "Si", "space_group": "Fd-3m", "defect": "Ge on a site of Si next to a vacancy of Si", "symbol": "Ge_Si–v_Si", "level": "(+2/+1)", "series": ["Capture at the levels of Ge_Si–v_Si in silicon", "Capture at the (+2/+1) level of Ge_Si in silicon, alone and with a neighbouring defect", "Capture at the (+2/+1) level of v_Si in silicon, alone and with a neighbouring defect"], "method": "Every value is calculated by DFT, and not measured, in our plane-wave PAW DFT code. Each is under its method's name: the screened hybrid HSE06; DD-r²SCAN, which is r²SCAN with a share of 1/ε∞ = 0.089 of unscreened exact exchange; the middle-range hybrid HISS; or plain r²SCAN, whose gap is too narrow. The cell has 216 sites, on r²SCAN's lattice, with a shifted 2×2×2 k-mesh and smooth cutoffs centred on 300 eV (HSE06 and HISS) and 360 eV (DD-r²SCAN and r²SCAN). Each charge's start came from a search of many sites, shapes and spins in r²SCAN and HSE06, on an earlier build. HSE06 relaxed those starts. To find two states that a downhill path joins, one charge's structure is then given the other charge and relaxed. Each method relaxed both states at those spins, and followed each along the line through the minima, with closed shells kept unpolarised. Lower electronic states were searched for at both minima's structures, and not at the other points. The points take a looser SCF tolerance than the default, which moved a test's energy by under 0.2 meV. Where the carrier leaves its orbital on the defect, the difference of the two curves is extended as a straight line. Levels have Kumagai and Oba's correction (Phys. Rev. B 89, 195205), and count from that method's own band edges. Cross-sections follow Alkauskas, Yan and Van de Walle (Phys. Rev. B 90, 075202), on each method's anharmonic curves. All take HSE06's electron–phonon coupling with the bands within 26 meV of the edge, uncorrected for the cell's charge, and a point charge's Sommerfeld factor at HSE06's harmonic mean mass. That analysis is by our own code. There is no spin–orbit coupling, dispersion term, vibrational entropy or narrowing of the gap by vibrations.", "lab_check": {"result": "This kind missed most of the marks that were set before it was compared with measurements. Only its levels passed. The figures are HSE06's, mostly for Si, Ge and GaN, and no gate oxide or silicon nitride was checked.", "levels": "Passed in HSE06 and DD-r²SCAN, and missed in the other two. 55 of 57 were found, and missed by 0.13 eV on average (10% of the gap), and by up to 0.67. DD-r²SCAN's missed by 0.13, HISS's by 0.18 and r²SCAN's by 0.28. Differences within a host missed by 0.14 eV, which is 90% of their mean size, though those over 0.2 eV had the right sign in 93% of pairs. The only three in oxides (Ga₂O₃ and ZnO) were all about 0.4 eV too shallow (34 to 71% of their depth). HSE06's gaps of GaN and AlN are 8% too narrow, and the other hybrids' 5 to 16% too wide. Oxides' gaps may be further off.", "relaxation_energies": "Missed. 20 were too large by 0.17 eV on average (53% of the measured mean), as an offset and not a factor, and the other hybrids' were larger still. In GaN about 0.07 eV of that comes from how the measured ones are defined. Changes within a host were good to 28%, and those over 0.1 eV had the right sign in 96% of pairs. Ten phonon energies were 37% too low, largely as they leave out the ions beyond the cell.", "light": "Missed. All 16 energies were too low, by 0.45 eV on average (17%; DD-r²SCAN's missed by 12% and HISS's by 11%) and by up to 1.3 in ZnO, though changes over 0.2 eV within a host all had the right sign. Ten widths in GaN were within 11% on average, but their order was unreliable.", "cross_sections": "Missed badly. 30 of 44 got a value. The 16 that release under three times their relaxation energy were off by a median factor of 10, and by up to 10⁵. The other 14 were off by a median factor of about 6,000, and by up to 10¹⁰ or more, nearly all too low, as were all 7 at attractive centres.", "barriers": "Missed. The cross-sections' own had a value for only 11, which missed by 0.02 eV on average, or as much as their size. Of the 16 classical barriers on the curves, 8 were under 0.1 eV, and the rest were 0.12 to 2.3 eV. So a high barrier or a small cross-section here doesn't show that the real capture is slow."}, "known_error": "A random sample, of 69 levels of 25 defects, was repeated in HSE06 in a cell about twice as large, at one k-point. In gaps over 2 eV the levels moved by 0.3% of the gap on average, the relaxation energies by 1.5% of their mean and the barriers by 5% of theirs. In narrower gaps those were 1.3%, 7% and 27%, the last mostly in a few cases. Cross-sections typically moved under twofold, but at worst by over 10⁵ (in Ge). By the later, fuller set of those repeats, about one in nine distances between the minima, and one in seven Huang–Rhys factors, moved by 10% or more. Searching 26 crossings in all coordinates changed their barriers by about 20% of their mean, and lowered 5 by over 0.1 eV. In a small cell, VASP's HSE06 repeated 172 sums of the two relaxation energies to 0.3% of their mean in the wider gaps, and to 0.5% in the narrower. In one more it ended in another electronic state, and was 55% higher. A barrier that rests on an extended curve is rough. Searching 61 defects again, with three times the random moves, found a lower state at 7 of their 183 stable charges (4%).", "definitions": "Q is the mass-weighted distance along the straight line from the higher charge's minimum (x = 0) to the lower's (x = 1). A charge's relaxation energy is its energy at the other's structure above its own minimum. Its phonon energy is from the cell's curvature along Q about that minimum, and its Huang–Rhys factor counts the phonons in its relaxation. A barrier on the curves is the least classical energy at which the two states meet, with the carrier at its band's edge. Tunnelling or a crossing off the line can make a real activation energy far lower, and a repulsive centre's field adds to it. Marcus's is (released − λ)²/4λ, for the mean relaxation energy λ, where the two are within twofold. A capture is inverted if it releases more than the final charge's relaxation energy. Light's energies are vertical ones, between the level and that band's edge. They're given where they lie in the gap and both charges keep the carrier on the defect, and don't show that it glows. A width is at half height, for a Gaussian. It takes one vibration along the line for all those in the cell, and so is narrower than they would give wherever soft and stiff ones both take part. A cross-section is for direct capture by many phonons alone, into one final structure, and is the coefficient over √(3kT/m), with the density-of-states mass. It leaves out capture through excited or hydrogen-like states, other vibrations, Auger capture and light, so a real one can be far larger. The carrier is taken to be in its band, though many oxides trap holes by themselves. A host's atom between the sites, with an empty site beside it, has sometimes just swung aside by about 1 Å, with its bonds whole. A small v is a vacancy.", "notes_with_values_in_HSE06_unless_they_name_another_method": ["Some of these results are doubtful; see the notes after them."], "band_gap_eV": {"HSE06": 1.14, "DD-r²SCAN": 1.15, "HISS": 1.42, "r²SCAN": 0.77}, "level_above_valence_band_eV": {"HSE06": 0.08, "DD-r²SCAN": 0.03, "HISS": 0.18, "r²SCAN": -0.12}, "distance_between_the_minima_u½Å": {"HSE06": 3.77, "DD-r²SCAN": 2.2, "HISS": 1.53, "r²SCAN": 1.92}, "longest_move_of_an_atom_Å": {"HSE06": 0.33, "DD-r²SCAN": 0.2, "HISS": 0.12, "r²SCAN": 0.16}, "states": [{"charge": 2, "net_spin_μB": 0, "structure_in_HSE06": "One Ge lies on a 4-fold site of Si, with 3 Si at 2.40 Å. A 4-fold site of Si is empty, 2.37 Å from the Ge.", "relaxation_energy_eV": {"HSE06": 0.16, "DD-r²SCAN": 0.1, "HISS": 0.1, "r²SCAN": 0.07}, "phonon_energy_meV": {"HSE06": 11, "DD-r²SCAN": 14, "HISS": 19, "r²SCAN": 13}, "Huang_Rhys_factor": {"HSE06": 15.0, "DD-r²SCAN": 7.5, "HISS": 5.4, "r²SCAN": 5.6}}, {"charge": 1, "net_spin_μB": 1, "structure_in_HSE06": "One Ge lies 0.33 Å from a 4-fold site of Si, with 3 Si at 2.41 to 2.49 Å. A 4-fold site of Si is empty, 2.07 Å from the Ge.", "relaxation_energy_eV": {"HSE06": 0.11, "DD-r²SCAN": 0.1, "HISS": 0.11, "r²SCAN": 0.06}, "phonon_energy_meV": {"HSE06": 9, "DD-r²SCAN": 13, "HISS": 20, "r²SCAN": 13}, "Huang_Rhys_factor": {"HSE06": 12.0, "DD-r²SCAN": 7.4, "HISS": 5.4, "r²SCAN": 4.3}}], "electron_capture": {"reaction": "Ge_Si–v_Si(+2) + e⁻ → Ge_Si–v_Si(+1)", "centre": "attractive", "energy_released_eV": {"HSE06": 1.06, "DD-r²SCAN": 1.12, "HISS": 1.24, "r²SCAN": 0.89}, "barrier_rests_on_an_extended_curve_in": "DD-r²SCAN, HISS and r²SCAN", "barrier_on_the_curves_eV": {"HSE06": "not found, as too few points count", "DD-r²SCAN": "over 2.5", "HISS": "over 2.5", "r²SCAN": "over 2.5"}, "Marcus's_barrier_eV": {"HSE06": 1.6, "DD-r²SCAN": "over 2.5", "HISS": "over 2.5", "r²SCAN": "over 2.5"}, "emitted_light_eV": {"HSE06": 0.96, "DD-r²SCAN": 1.02, "HISS": 1.13}, "its_width_at_0_K_eV": {"HSE06": 0.05, "DD-r²SCAN": 0.08, "HISS": 0.1}, "absorbed_light_that_frees_the_carrier_eV": {"HISS": 1.34}, "doubts_on_the_cross_section": "An attractive centre often captures much faster through its hydrogen-like states.", "direct_multiphonon_cross_section_at_300_K_cm²": {"DD-r²SCAN": "under 1e-24"}, "in_HSE06": {"coupling_eV_per_u½Å": 0.0061, "coupling_taken_at": "Ge_Si–v_Si(+1)", "Sommerfeld_factor_at_300_K": 15.0}}, "hole_capture": {"reaction": "Ge_Si–v_Si(+1) + h⁺ → Ge_Si–v_Si(+2)", "centre": "repulsive", "energy_released_eV": {"HSE06": 0.08, "DD-r²SCAN": 0.03, "HISS": 0.18, "r²SCAN": -0.12}, "barrier_on_the_curves_eV": {"HSE06": 0.01, "DD-r²SCAN": 0.01, "HISS": 0.02, "r²SCAN": 0.17}, "Marcus's_barrier_eV": {"HSE06": 0.01, "DD-r²SCAN": 0.01, "HISS": 0.01, "r²SCAN": 0.13}, "emitted_light_eV": {"HISS": 0.08}, "absorbed_light_that_frees_the_carrier_eV": {"HSE06": 0.18, "DD-r²SCAN": 0.13, "HISS": 0.29}, "doubts_on_the_cross_section": "The coupling is that of one of several orbitals of nearly the same energy, so the carrier's own may differ.", "direct_multiphonon_cross_section_at_300_K_cm²": {"HSE06": 1.7e-16, "DD-r²SCAN": 5.3e-17}, "its_range_among_the_hybrids_in_decades": 0.5, "in_HSE06": {"coupling_eV_per_u½Å": 0.0085, "coupling_taken_at": "Ge_Si–v_Si(+2)", "Sommerfeld_factor_at_300_K": 0.042, "coefficient_at_300_K_cm³_per_s": 2.7e-09, "cross_section_cm²": {"150 K": 6.9e-17, "450 K": 2.3e-16}, "its_activation_energy_near_300_K_eV": 0.02}}, "agreement_between_methods": {"the_level_lies": {"in the gap's lower half": "HSE06, DD-r²SCAN and HISS", "outside the gap": "r²SCAN"}, "the_lower_barrier_on_the_curves_is": {"the hole's": "DD-r²SCAN, HISS and r²SCAN"}, "the_electron's_capture_is": {"inverted": "HSE06, DD-r²SCAN, HISS and r²SCAN"}, "the_hole's_capture_is": {"not inverted": "HSE06, DD-r²SCAN and r²SCAN", "inverted": "HISS"}, "range_of_λ_among_the_hybrids_as_percent_of_its_mean": 30}, "atoms_in_HSE06": {"orbital_that_takes_the_carrier": "By Löwdin's projections at x = 0.5 and one k-point, which can make like atoms differ, it has 42% on Si5 (mostly p), 7% on Si4 (mostly p) and 5% on Ge1 (mostly p), and 14% on the half of the atoms that is furthest from the defect.", "bonds_and_near_distances_that_change_most_Å_from_+2_to_+1": ["Si4–Ge1 3.905 → 3.284", "Ge1–Si5 3.907 → 3.716", "Si4–Si5 3.961 → 3.779", "Si3–Ge1 2.400 → 2.487", "Si7–Si4 2.348 → 2.421", "Si2–Ge1 2.400 → 2.433", "Si8–Si11 2.387 → 2.360", "Si12–Si10 2.386 → 2.360", "Si9–Si4 2.347 → 2.372"], "shortest_distances_between_a_vacancy's_neighbours_Å": ["Si–Ge 3.91 → 3.28 (3.85 in the perfect crystal)", "Ge–Si 3.91 → 3.72 (3.85 in the perfect crystal)", "Si–Ge 3.91 → 3.79 (3.85 in the perfect crystal)", "Si–Si 3.96 → 3.78 (3.85 in the perfect crystal)", "Si–Si 3.96 → 3.87 (3.85 in the perfect crystal)", "Si–Si 3.96 → 4.02 (3.85 in the perfect crystal)"], "columns": "atom | place at x = 0, in Å from the defect's middle | move to x = 1, in Å | moments at x = 0 and 1, in μB", "nearest_atoms": ["Ge1 | 0.68 0.68 0.68 | -0.05 -0.20 -0.26 | 0.00 0.07", "Si1 | 2.04 2.04 -0.75 | 0.01 -0.02 0.01 | 0.00 0.03", "Si2 | 2.04 -0.75 2.04 | -0.02 0.01 -0.04 | 0.00 0.01", "Si3 | -0.75 2.04 2.04 | 0.04 -0.11 -0.10 | 0.00 0.00", "Si4 | 0.72 -2.08 -2.08 | -0.04 0.23 0.19 | 0.00 0.06", "Si5 | -2.08 -2.08 0.72 | 0.00 0.03 -0.03 | 0.00 0.44", "Si6 | -2.08 0.72 -2.08 | -0.06 0.07 -0.07 | 0.00 -0.01", "Si7 | -0.71 -3.39 -3.39 | 0.04 0.10 0.11 | 0.00 0.00", "Si8 | -3.39 -3.39 -0.71 | -0.02 -0.02 0.05 | 0.00 0.05", "Si9 | 2.03 -3.40 -0.65 | -0.01 0.04 0.00 | 0.00 0.01", "Si10 | -3.40 -0.65 2.03 | -0.02 -0.05 0.01 | 0.00 0.04", "Si11 | -4.76 -4.76 0.69 | -0.02 -0.02 0.00 | 0.00 0.03", "Si12 | -4.76 -2.06 3.39 | -0.02 0.00 0.02 | 0.00 0.03"]}, "curves_in_HSE06": {"columns": "x | Q in u½Å | the cell's energy in eV above its own minimum, of Ge_Si–v_Si(+2) | of Ge_Si–v_Si(+1). Brackets mark a point that the curve leaves out, as one charge's electrons are changing their state there or before it, and a dash one that wasn't obtained.", "points": ["-2.91 | -10.99 | 2.608 | –", "-2.23 | -8.40 | 1.422 | –", "-1.56 | -5.87 | 0.636 | –", "-0.87 | -3.28 | 0.179 | (0.375)", "0.00 | 0.00 | 0.000 | 0.106", "0.25 | 0.94 | 0.012 | 0.066", "0.50 | 1.89 | 0.045 | 0.032", "0.75 | 2.83 | 0.096 | 0.008", "1.00 | 3.77 | 0.162 | 0.000", "1.91 | 7.20 | 0.561 | 0.191", "2.47 | 9.32 | 1.223 | 0.795", "2.75 | 10.39 | (1.937) | 1.494", "3.03 | 11.44 | (3.174) | 2.719"]}, "host_crystal": {"primitive_cell_Å": ["0.0000 2.7221 -2.7221", "-2.7221 -2.7221 0.0000", "0.0000 2.7221 2.7221"], "supercell_matrix": [[-3, -6, -3], [-3, 0, 3], [-3, 0, -3]], "nearest_image_Å": 16.3, "means_over_directions_in_HSE06": {"optical_permittivity": 11.22, "static_permittivity": 11.2}, "masses_of_one_band_and_valley_in_HSE06": {"electron": {"density_of_states": 0.32, "harmonic_mean": 0.26}, "hole": {"density_of_states": 0.57, "harmonic_mean": 0.22}}}, "notes_on_the_results": {"notes_with_values_in_HSE06_unless_they_name_another_method": ["In HISS and r²SCAN an atom ended over 0.25 Å from its start, so the values are for another structure than HSE06's.", "In r²SCAN the level lies outside the gap, so one of the two charges would give up its carrier to a band."]}, "run_times": ["HSE06 relaxation and search for lower electronic states in our DFT code, 3 runs (215 atoms): 26 to 68 s each on one H200.", "HSE06 in our DFT code: both charges' relaxations, the points of both curves, and the searches for lower electronic states (215 atoms): 313 s on one H200.", "HSE06 relaxation of the perfect supercell, and band edges in the primitive cell, in our DFT code (216 atoms): 23 s on one H200.", "HSE06 electron–phonon couplings with the band edges in our DFT code (215 atoms): 209 s on one H200.", "DD-r²SCAN in our DFT code: both charges' relaxations, the points of both curves, and the searches for lower electronic states (215 atoms): 550 s on one H200.", "DD-r²SCAN relaxation of the perfect supercell, and band edges in the primitive cell, in our DFT code (216 atoms): 19 s on one H200.", "HISS in our DFT code: both charges' relaxations, the points of both curves, and the searches for lower electronic states (215 atoms): 338 s on one H200.", "HISS relaxation of the perfect supercell, and band edges in the primitive cell, in our DFT code (216 atoms): 29 s on one H100.", "r²SCAN in our DFT code: both charges' relaxations, the points of both curves, and the searches for lower electronic states (215 atoms): 2,936 s on 32 vCPUs (AMD EPYC).", "r²SCAN relaxation of the perfect supercell, and band edges in the primitive cell, in our DFT code (216 atoms): 34 s on 32 vCPUs (AMD EPYC)."]}